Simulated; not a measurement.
{"formula": "Tl3HfSb3Se8", "space_group": "R-3m", "property": "relaxed structure and formation energy", "method": {"name": "r²SCAN+rVV10", "program": "our DFT code"}, "notes": ["A learned potential took the relaxation's first steps, and DFT finished it. No distortion of lower symmetry was looked for, except any that an order of spins or orbitals brings, so the crystal may be unstable against one.", "The values with spin–orbit coupling rest on a further run, with no atom moved. All the others leave it out. In our tests on six compounds, our DFT code and VASP differed by 0.01 eV per atom on average in the coupling's effect on the formation energy.", "The hull is built from a list of measured and predicted phases of these elements, in the same method. Most of those were relaxed by a learned potential and then loosely by DFT, which in a few left the potential's cell as it was.", "In our tests the cohesive energies of 22 transition metals missed by 0.4 eV per atom on average, and a compound carries its elements' errors in proportion.", "Without spin–orbit coupling, which lowers free atoms of Tl, Pb, Bi and Po, the cohesive energy is too high.", "A label such as Se1 counts that element's sites, in the structure's order.", "Our list of phases has no other structure of this formula, so none was compared.", "Its two gaps alone don't show whether spin–orbit coupling has inverted the bands.", "With spin–orbit coupling a gap in r²SCAN+rVV10 is usually too narrow, unless the bands are inverted, so it needn't be nearer the real one than the gap without."], "caution": "Some of these results are doubtful; see the notes after them.", "values": {"formation_energy_eV_per_atom": -0.607, "energy_above_hull_meV_per_atom": 14, "cohesive_energy_eV_per_atom": 3.52, "band_gap_eV": 0.5, "gap_is_direct": true, "least_direct_gap_eV": 0.5, "density_g_per_cm3": 6.79, "volume_Å3_per_atom": 29.16, "magnetic_order": "none", "formation_energy_with_spin_orbit_eV_per_atom": -0.574, "band_gap_with_spin_orbit_eV": 0.33, "least_direct_gap_with_spin_orbit_eV": 0.33, "dimensions_of_bonding": 3, "is_polar": false, "nearest_neighbours_Å": {"Hf–Se": 2.71, "Sb–Se": 2.86, "Tl–Se": 3.2}, "neighbours": {"Tl": "6 Se (2 at 3.20 and 4 at 3.23 Å) [TlSe₆ octahedron, angles 73 to 107°]", "Hf": "6 Se at 2.71 Å [HfSe₆ octahedron]", "Sb": "6 Se at 2.86 Å [SbSe₆ octahedron, angles 83 to 97°]", "Se1": "3 Sb at 2.86 Å and 3 Tl at 3.20 Å", "Se2": "1 Hf at 2.71 Å, 2 Sb at 2.86 Å and 2 Tl at 3.23 Å"}, "lowest_mixture_of_other_formulas": [{"formula": "TlSbSe2", "space_group": "P2_1/m", "share_of_atoms": 0.8, "formation_energy_eV_per_atom": -0.389, "structure_is_from": "the Materials Project"}, {"formula": "HfSe2", "space_group": "P-3m1", "share_of_atoms": 0.2, "formation_energy_eV_per_atom": -1.545, "structure_is_from": "the Materials Project"}], "energy_above_that_mixture_meV_per_atom": 14}, "structure": {"cell": {"a": 8.14, "c": 22.873}, "sites": [["Tl", "9d", 0.5, 0, 0.5], ["Hf", "3a", 0, 0, 0], ["Sb", "9e", 0.5, 0, 0], ["Se", "6c", 0, 0, 0.2618], ["Se", "18h", 0.1581, 0.8419, 0.0672]], "relaxed_in": "r²SCAN+rVV10", "before_relaxation": {"source": "a calculated one from the Alexandria database", "space_group": "R-3m", "cell": {"a": 8.239, "c": 23.283}, "sites": [["Tl", "9d", 0.5, 0, 0.5], ["Hf", "3a", 0, 0, 0], ["Sb", "9e", 0.5, 0, 0], ["Se", "6c", 0, 0, 0.2626], ["Se", "18h", 0.1574, 0.8426, 0.0661]]}}, "notes_on_the_results": {"notes": ["With a gap as narrow as this crystal's, r²SCAN+rVV10 can put the wrong valley lowest, as it does in Ge.", "Through its 6 Se, Tl shares edges with 4 Tl, 2 Hf and 4 Sb, and corners with 6 Sb. Through its 6 Se, Hf shares edges with 6 Tl and 6 Sb. Through its 6 Se, Sb shares edges with 4 Tl, 2 Hf and 4 Sb, and corners with 6 Tl.", "The formation energy is relative to hcp Tl, hcp Hf, rhombohedral Sb and trigonal Se.", "No moments survive from a start with parallel spins.", "The band gap is direct, at Γ.", "In r²SCAN+rVV10, a gap as narrow as this crystal's is often half the real one, or less."], "on_the_method": {"known_error": "On compounds with a large volume per atom in our tests, it missed measured formation enthalpies by 0.06 eV per atom and volumes by 1.7% on average. Its competing phases and elements may have used any of our builds. Put on one zero, their energies agreed within 0.13 meV per atom in nine of ten, but about one magnetic run in fifty ended in another state."}}, "run_times": {"relaxation_and_ground_state": ["The learned potential PET-MAD, first guess at the structure, which DFT may not use (15 atoms): 13 s on 4 vCPUs (AMD EPYC).", "Our DFT code, r²SCAN+rVV10 single point, 2 runs (15 atoms): 10 s (3×3×3 k-mesh) and 20 s (25 k-points, spin-polarised) on 4 vCPUs (Intel Xeon).", "Our DFT code, r²SCAN+rVV10 single point (15 atoms, 128 k-points): 13 s on 16 vCPUs (Intel Xeon).", "Our DFT code, r²SCAN+rVV10 relaxation, 2 runs (15 atoms): 10 s (108 k-points, 2 steps) and 21 s (50 k-points, 6 steps) on 16 vCPUs (Intel Xeon).", "Our DFT code, r²SCAN+rVV10 single point with band energies (15 atoms, 4×4×4 k-mesh, bands at 50 k-points): 22 s on 16 vCPUs (Intel Xeon).", "Our DFT code, r²SCAN+rVV10 single point with band energies (15 atoms, 4×4×4 k-mesh, bands at 3 k-points): 12 s on 4 vCPUs (Intel Xeon).", "Our DFT code, r²SCAN+rVV10+SOC single point with band energies, 2 runs (15 atoms, 3×3×3 k-mesh): 8 s (bands at 8 k-points) and 10 s (with a search for the band edges over many further k-points) on 16 vCPUs (AMD EPYC).", "Together these used 26 vCPU-minutes."]}}